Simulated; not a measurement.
{"molecule": "Fe(CO)4(OH2)", "what": "How aquatetracarbonyliron ionises, takes up an electron and breaks into ions, in the gas", "formula": "C4H2FeO5", "ligands": {"CO": "carbonyl", "OH2": "aqua"}, "about": "Each species is calculated as one molecule in vacuum, in its lowest form found. Molecules are chosen to fill series, and some have never been made.", "series": ["The ions of M(CO)4(OH2), in the gas", "The ions of Fe(CO)4L (L neutral), in the gas", "Ions by the loss of CO from M(CO)4(OH2), in the gas", "Ions by the loss of CO from Fe(CO)4L (L neutral), in the gas", "Ions by the loss of OH2 from M(CO)4(OH2), in the gas", "Ions by the loss of L from Fe(CO)4L (L neutral), in the gas"], "method": {"program": "PySCF 2.15.1, with density fitting. Our own code converges most of its orbitals, by direct minimisation, moves the atoms, and does some of its sums in a faster order.", "structures": "Relaxed in ωB97X-D3(BJ) and def2-TZVP (def2-SVP on C and H past 12 atoms), with core potentials beyond Kr, and with diffuse s and p functions for an anion. Differences of its forces gave the harmonic vibrations. Hirshfeld's charges and spins rest on spherical, spin-restricted Hartree–Fock atoms in their ground configurations, with fractional fillings.", "search": "A neutral's shapes, conformers and spins were searched with the learned potential OrbMol-v2, and then with DFT. Each ion was relaxed in its likely spins, first in def2-SVP, from the neutral's structure, from forms that the potential proposed and, with up to 8 atoms, from stretched and bent ones. It's the lowest form that any start reached, even if its bonds changed. Other isomers weren't searched for, and may lie lower.", "energies": "Differences of single points on those structures, with all electrons and scalar relativity (X2C), in x2c-TZVPPall with diffuse s, p and d functions (on H, x2c-TZVPall with a diffuse s). Each electronic state is the lowest found in ωB97X-D3(BJ), and the other methods start from it. Open shells are unrestricted, and so is a singlet where that was found to lower it. The main method is ωB97M-V, whose VV10 term is added after convergence, and B2GP-PLYP is a double hybrid. Each species has the spin that is lowest in ωB97M-V, unless all three other functionals put another lower. PBE0, and r²SCAN more so, tend to spread a hole or an extra electron too widely, which makes such ions too stable. An anion counts only if it holds its electron, in ωB97M-V and at its own structure, since the energy of one that doesn't depends on the basis.", "shared_terms": "Every method's value includes the same spin–orbit shift, from two-component X2C with Boettger's screening, in a split-valence basis, with 30% exact and 70% non-collinear Slater exchange, whose spin part is scaled where a transition metal's spin would otherwise change. In tests that scaling itself lowered a state by up to 0.14 eV (2% of an ionisation energy), and which states had it isn't recorded. The shift can also miss much of a degenerate level's lowering, which matters most in small radicals of heavy metals. Adiabatic values and thresholds are for 0 K, with the same unscaled zero-point energies. Vertical ones have none. An affinity is positive where the anion lies below the neutral.", "neutrals_whose_search_was_refined_in_PBE0-D3(BJ)_in_dft": ["Fe(CO)4(OH2)", "Fe(CO)3(OH2)", "CO", "Fe(CO)4", "H2O"]}, "checks_against_measurements": ["On 24 measured vertical ionisation energies of transition metals' compounds (d⁰ and d¹⁰ halides and oxides, metallocenes and two carbonyls), ωB97M-V is off by a mean of 0.22 eV (2.3%), which passes the limit of 5% that was set beforehand, as do its trends. It had no case like this one, so this counts as unchecked.", "On 23 measured adiabatic ionisation energies of transition metals' compounds (small oxides, carbonyls, Cp compounds and three monofluorides), ωB97M-V is off by a mean of 0.22 eV (2.9%), which passes the limit of 5% that was set beforehand, as do its trends. It had no case like this one, so this counts as unchecked.", "On 36 measured adiabatic electron affinities of transition metals' compounds (mostly oxides and carbonyls, with only two halides), ωB97M-V is off by a mean of 0.20 eV (9.8%), which passes the limit of 12% that was set beforehand, as do its trends. It had no case like this one, so this counts as unchecked.", "On 14 measured vertical detachment energies (two thirds of them of metal halides' closed-shell anions), ωB97M-V is off by a mean of 0.13 eV (2.7%), but that is too few to judge. It gave no value for 1 more. Its mean signed error is -2.0%, and its largest is 0.22 eV. Its differences between related molecules are 17% off, and 5 of the 5 that are clearly not zero have the right sign. The other methods' mean errors are PBE0-D3(BJ) 11.1% on 14, r²SCAN-D4 15.0% on 14, B2GP-PLYP-D3(BJ) 5.4% on 14, CCSD(T) 1.2% on 14.", "On 16 measured thresholds of dissociative ionisation (of halomethanes, three hydrides and three carbonyls), ωB97M-V is off by a mean of 0.25 eV (2.1%), which passes the limit of 3% that was set beforehand, as do its trends. It had no case like this one, so this counts as unchecked.", "Vertical affinities and the other thresholds have no check of their own."], "check_of_the_search": "120 of these molecules, of up to 25 atoms, were drawn at random and calculated again from other starts, with twice the search. Of 63 main-group ones, 59 kept their ionisation energies and adiabatic affinity within 0.05 eV (about 0.5% of an ionisation energy), and in 1 a value changed by over 0.2 eV or only one search found the ion. Of 57 with a transition metal, 54 kept their ionisation energies and adiabatic affinity within 0.05 eV (about 0.5% of an ionisation energy), and in none a value changed by over 0.2 eV or only one search found the ion.", "check_in_a_second_code": "Psi4 1.11 repeated ωB97M-V's single points for 56 small molecules drawn at random, from its own first guess and with no search for the electronic state. Of 99 adiabatic ionisation energies and affinities, 88 agree within 0.02 eV (about 0.2% of an ionisation energy, or 1% of an affinity), and 9 differ by over 0.1 eV. In 8 of those Psi4's total energies are the higher, as they would be if it stopped in a higher state. The median difference is 0.3 meV. ", "doubts": ["Some of these results are doubtful; see the notes after them."], "ionisation": {"vertical_ionisation_energy": {"eV": {"ωB97M-V": 7.43, "PBE0-D3(BJ)": 7.63, "r²SCAN-D4": 7.9, "B2GP-PLYP-D3(BJ)": 8.82}, "agreement": "They agree on its sign, and span 1.39 eV (19% of ωB97M-V's).", "of_which_eV": {"spin–orbit": 0.0}}, "adiabatic_ionisation_energy": {"eV": {"ωB97M-V": 6.44, "PBE0-D3(BJ)": 6.74, "r²SCAN-D4": 7.2, "B2GP-PLYP-D3(BJ)": 8.07}, "agreement": "They agree on its sign, and span 1.63 eV (25% of ωB97M-V's).", "of_which_eV": {"zero-point": -0.04, "spin–orbit": 0.0}}, "the_ion's_relaxation_from_the_neutral's_structure_in_ωB97M-V_eV": -0.95, "the_orbital_that_is_emptied_in_ωB97M-V": {"percent_on": {"Fe 3d": 60, "C 2p": 19, "O 2p": 13, "C 2s": 4}, "rms_radius_Å": 1.5, "without_that_electron_it_is_a": "doublet"}}, "attachment": {"vertical_electron_affinity": {"eV": {"ωB97M-V": 0.45, "PBE0-D3(BJ)": 0.83, "r²SCAN-D4": 1.08, "B2GP-PLYP-D3(BJ)": -1.42}, "agreement": "They disagree on its sign, and span 2.50 eV (556% of ωB97M-V's).", "of_which_eV": {"spin–orbit": 0.0}}, "adiabatic_electron_affinity": {"the_ion_is": "loosely held pieces", "eV": {"ωB97M-V": 1.88, "PBE0-D3(BJ)": 2.2, "r²SCAN-D4": 2.39, "B2GP-PLYP-D3(BJ)": 0.82}, "agreement": "They agree on its sign, and span 1.57 eV (84% of ωB97M-V's).", "of_which_eV": {"zero-point": 0.07, "spin–orbit": 0.0}}, "anion's_vertical_detachment_energy": {"the_ion_is": "loosely held pieces", "eV": {"ωB97M-V": 2.96, "PBE0-D3(BJ)": 3.16, "r²SCAN-D4": 3.43, "B2GP-PLYP-D3(BJ)": 2.78}, "agreement": "They agree on its sign, and span 0.65 eV (22% of ωB97M-V's).", "of_which_eV": {"spin–orbit": 0.0}}, "the_ion's_relaxation_from_the_neutral's_structure_in_ωB97M-V_eV": -1.35, "the_extra_electron's_orbital_in_the_relaxed_anion_in_ωB97M-V": {"percent_on": {"Fe 3d": 52, "C 2p": 25, "O 2p": 16}, "rms_radius_Å": 1.6, "without_that_electron_it_is_a": "triplet"}, "notes": ["Fe(CO)4(OH2)⁻ has 1 stretched or broken Fe–O bond (4.42 Å). Without the long bond, its pieces are C4FeO4 (Hirshfeld charge -0.94) and OH2 (Hirshfeld charge -0.06).", "A spectrum is unlikely to show the adiabatic value, since that form is so unlike the neutral, and a barrier may lie between them."]}, "breaking": {"a_threshold_is": "The least energy that an electron has to bring, for two parts at rest in their lowest forms. An ion can appear later than that, since no barrier or rate of breaking is calculated, and attachment happens only at the molecule's resonances, which aren't calculated either. A negative threshold means that the step gives out energy. To break a bond into neutrals or an ion pair, an electron usually has to excite the molecule first, which can take several eV more than the energy given. Only the breaks that are listed were calculated, and another, such as one within a ligand or the loss of H2 or HX, may need less.", "breaks": [{"parts": [{"species": "Fe(CO)3(OH2)", "name": "aquatricarbonyliron", "spins": {"Fe(CO)3(OH2)": "triplet", "Fe(CO)3(OH2)⁺": "quartet", "Fe(CO)3(OH2)⁻": "doublet"}, "in_ωB97M-V_eV": {"adiabatic ionisation energy": 6.08, "adiabatic electron affinity, to Fe(CO)3(OH2)⁻ (as loosely held pieces)": 0.92}, "notes": ["Fe(CO)3(OH2)⁻ has 1 stretched or broken Fe–O bond (2.97 Å). Without the long bond, its pieces are C3FeO3 (Hirshfeld charge -0.98) and OH2 (Hirshfeld charge -0.02).", "In the search's def2-SVP, the lowest form with the neutral's bonds is a doublet 0.2 eV higher, which may not be a minimum."]}, {"species": "CO", "name": "carbon monoxide", "spins": {"CO": "singlet", "CO⁺": "doublet"}, "in_ωB97M-V_eV": {"adiabatic ionisation energy": 14.21}, "notes": ["No form of CO⁻ was found that holds its electron and lies less than 1 eV above CO, in ωB97X-D3(BJ) and without zero-point energy."]}], "thresholds": [{"bond dissociation energy at 0 K": "Fe(CO)4(OH2) → Fe(CO)3(OH2) + CO", "eV": {"ωB97M-V": 0.85, "PBE0-D3(BJ)": 0.97, "r²SCAN-D4": 1.32, "B2GP-PLYP-D3(BJ)": 2.88}, "agreement": "They agree on its sign, and span 2.03 eV (239% of ωB97M-V's).", "of_which_eV": {"zero-point": -0.16, "spin–orbit": 0.0}}, {"dissociative ionisation": "e⁻ + Fe(CO)4(OH2) → Fe(CO)3(OH2)⁺ + CO + 2 e⁻", "eV": {"ωB97M-V": 6.93, "PBE0-D3(BJ)": 7.48, "r²SCAN-D4": 8.54, "B2GP-PLYP-D3(BJ)": 9.15}, "agreement": "They agree on its sign, and span 2.22 eV (32% of ωB97M-V's).", "of_which_eV": {"zero-point": -0.21, "spin–orbit": 0.0}, "dissociation_energy_of_Fe(CO)4(OH2)⁺_into_these_in_ωB97M-V_eV": 0.49}, {"dissociative ionisation": "e⁻ + Fe(CO)4(OH2) → Fe(CO)3(OH2) + CO⁺ + 2 e⁻", "eV": {"ωB97M-V": 15.07, "PBE0-D3(BJ)": 14.95, "r²SCAN-D4": 15.15, "B2GP-PLYP-D3(BJ)": 16.91}, "agreement": "They agree on its sign, and span 1.96 eV (13% of ωB97M-V's).", "of_which_eV": {"zero-point": -0.16, "spin–orbit": 0.0}, "dissociation_energy_of_Fe(CO)4(OH2)⁺_into_these_in_ωB97M-V_eV": 8.63}, {"dissociative attachment": "e⁻ + Fe(CO)4(OH2) → Fe(CO)3(OH2)⁻ (as loosely held pieces) + CO", "eV": {"ωB97M-V": -0.07, "PBE0-D3(BJ)": -0.17, "r²SCAN-D4": -0.09, "B2GP-PLYP-D3(BJ)": 2.85}, "agreement": "They disagree on its sign, and span 3.02 eV (4314% of ωB97M-V's).", "of_which_eV": {"zero-point": -0.2, "spin–orbit": 0.0}, "dissociation_energy_of_Fe(CO)4(OH2)⁻_into_these_in_ωB97M-V_eV": 1.81}, {"ion pair": "e⁻ + Fe(CO)4(OH2) → Fe(CO)3(OH2)⁻ (as loosely held pieces) + CO⁺ + e⁻", "eV": {"ωB97M-V": 14.14, "PBE0-D3(BJ)": 13.81, "r²SCAN-D4": 13.75, "B2GP-PLYP-D3(BJ)": 16.88}, "agreement": "They agree on its sign, and span 3.13 eV (22% of ωB97M-V's).", "of_which_eV": {"zero-point": -0.2, "spin–orbit": 0.0}}]}, {"parts": [{"species": "Fe(CO)4", "name": "tetracarbonyliron", "spins": {"Fe(CO)4": "triplet", "Fe(CO)4⁺": "doublet", "Fe(CO)4⁻": "doublet"}, "in_ωB97M-V_eV": {"adiabatic ionisation energy": 6.96, "adiabatic electron affinity": 1.92}}, {"species": "H2O", "name": "water", "spins": {"H2O": "singlet", "H2O⁺": "doublet"}, "in_ωB97M-V_eV": {"adiabatic ionisation energy": 12.48}, "notes": ["No form of H2O⁻ was found that holds its electron and lies less than 1 eV above H2O, in ωB97X-D3(BJ) and without zero-point energy."]}], "thresholds": [{"bond dissociation energy at 0 K": "Fe(CO)4(OH2) → Fe(CO)4 + H2O", "eV": {"ωB97M-V": 0.34, "PBE0-D3(BJ)": 0.29, "r²SCAN-D4": 0.5, "B2GP-PLYP-D3(BJ)": 1.53}, "agreement": "They agree on its sign, and span 1.24 eV (365% of ωB97M-V's).", "of_which_eV": {"zero-point": -0.16, "spin–orbit": 0.0}}, {"dissociative ionisation": "e⁻ + Fe(CO)4(OH2) → Fe(CO)4⁺ + H2O + 2 e⁻", "eV": {"ωB97M-V": 7.3, "PBE0-D3(BJ)": 7.58, "r²SCAN-D4": 8.25, "B2GP-PLYP-D3(BJ)": 9.09}, "agreement": "They agree on its sign, and span 1.79 eV (25% of ωB97M-V's).", "of_which_eV": {"zero-point": -0.13, "spin–orbit": 0.0}, "dissociation_energy_of_Fe(CO)4(OH2)⁺_into_these_in_ωB97M-V_eV": 0.86}, {"dissociative ionisation": "e⁻ + Fe(CO)4(OH2) → Fe(CO)4 + H2O⁺ + 2 e⁻", "eV": {"ωB97M-V": 12.82, "PBE0-D3(BJ)": 12.69, "r²SCAN-D4": 12.86, "B2GP-PLYP-D3(BJ)": 14.01}, "agreement": "They agree on its sign, and span 1.32 eV (10% of ωB97M-V's).", "of_which_eV": {"zero-point": -0.23, "spin–orbit": 0.0}, "dissociation_energy_of_Fe(CO)4(OH2)⁺_into_these_in_ωB97M-V_eV": 6.38}, {"dissociative attachment": "e⁻ + Fe(CO)4(OH2) → Fe(CO)4⁻ + H2O", "eV": {"ωB97M-V": -1.59, "PBE0-D3(BJ)": -1.9, "r²SCAN-D4": -2.08, "B2GP-PLYP-D3(BJ)": -0.54}, "agreement": "They agree on its sign, and span 1.54 eV (97% of ωB97M-V's).", "of_which_eV": {"zero-point": -0.15, "spin–orbit": 0.0}, "dissociation_energy_of_Fe(CO)4(OH2)⁻_into_these_in_ωB97M-V_eV": 0.29}, {"ion pair": "e⁻ + Fe(CO)4(OH2) → Fe(CO)4⁻ + H2O⁺ + e⁻", "eV": {"ωB97M-V": 10.89, "PBE0-D3(BJ)": 10.51, "r²SCAN-D4": 10.28, "B2GP-PLYP-D3(BJ)": 11.93}, "agreement": "They agree on its sign, and span 1.65 eV (15% of ωB97M-V's).", "of_which_eV": {"zero-point": -0.22, "spin–orbit": 0.0}}]}], "notes": ["In ωB97M-V the lowest dissociative ionisation here is e⁻ + Fe(CO)4(OH2) → Fe(CO)3(OH2)⁺ + CO + 2 e⁻, at 6.93 eV. Another is lower in r²SCAN-D4 and B2GP-PLYP-D3(BJ).", "In ωB97M-V the lowest dissociative attachment here is e⁻ + Fe(CO)4(OH2) → Fe(CO)4⁻ + H2O, at -1.59 eV. It's the lowest in the other methods too."]}, "structures": [{"species": "Fe(CO)4(OH2)", "spin": "singlet", "in_ωB97X-D3(BJ)": {"parts": [{"part": "Fe", "count": 1, "Hirshfeld_charge_e": -0.07}, {"part": "CO", "count": 2, "distances_Å": {"Fe–C": 1.817}, "Hirshfeld_charge_e": -0.06}, {"part": "CO", "count": 1, "distances_Å": {"Fe–C": 1.771}, "Hirshfeld_charge_e": 0.0}, {"part": "CO", "count": 1, "distances_Å": {"Fe–C": 1.811}, "Hirshfeld_charge_e": -0.08}, {"part": "OH2", "count": 1, "distances_Å": {"Fe–O": 2.129}, "Hirshfeld_charge_e": 0.26}], "angles_degrees": {"C–Fe–C": [90, 91, 117, 122], "C–Fe–O": [89, 90, 180]}, "zero_point_energy_eV": 1.62, "atoms_Å": "Fe 0.000 0.000 0.000; C 1.789 -0.179 0.261; O 2.915 -0.308 0.401; C 0.148 -0.695 -1.622; O 0.243 -1.140 -2.667; C -0.706 1.508 -0.712; O -1.152 2.455 -1.175; C -1.049 -1.390 0.519; O -1.701 -2.276 0.823; O -0.177 0.831 1.952; H -1.095 1.052 2.140; H 0.320 1.653 2.013"}}, {"species": "Fe(CO)4(OH2)⁺", "spin": "doublet", "⟨S²⟩_in_ωB97M-V": 0.76, "spins_relaxed": ["doublet", "quartet"], "electronic_energies_of_other_low_spins_over_this_one_eV": {"quartet": {"ωB97M-V": 0.45, "PBE0-D3(BJ)": 0.6, "r²SCAN-D4": 1.17, "B2GP-PLYP-D3(BJ)": 1.01}}, "starts_relaxed": {"by the learned potential": 44, "by DFT": 5}, "in_ωB97X-D3(BJ)": {"parts": [{"part": "Fe", "count": 1, "Hirshfeld_charge_e": 0.1, "Hirshfeld_spin": 0.93}, {"part": "CO", "count": 2, "distances_Å": {"Fe–C": 1.894}, "Hirshfeld_charge_e": 0.16, "Hirshfeld_spin": 0.01}, {"part": "CO", "count": 1, "distances_Å": {"Fe–C": 1.846}, "Hirshfeld_charge_e": 0.13, "Hirshfeld_spin": 0.01}, {"part": "CO", "count": 1, "distances_Å": {"Fe–C": 1.946}, "Hirshfeld_charge_e": 0.14, "Hirshfeld_spin": 0.02}, {"part": "OH2", "count": 1, "distances_Å": {"Fe–O": 2.065}, "Hirshfeld_charge_e": 0.31, "Hirshfeld_spin": 0.02}], "angles_degrees": {"C–Fe–C": [88, 94, 100, 172], "C–Fe–O": [90, 105, 156]}, "zero_point_energy_eV": 1.581, "atoms_Å": "Fe 0.000 0.000 0.000; C 1.625 -0.799 0.555; O 2.584 -1.295 0.865; C 0.424 -0.480 -1.732; O 0.677 -0.779 -2.788; C -1.481 0.955 -0.693; O -2.364 1.500 -1.124; C -1.075 -1.536 0.519; O -1.692 -2.431 0.805; O 0.014 1.213 1.671; H -0.679 1.836 1.916; H 0.588 1.105 2.437"}}, {"species": "Fe(CO)4(OH2)⁻", "spin": "doublet", "⟨S²⟩_in_ωB97M-V": 0.78, "starts_relaxed": {"by the learned potential": 18, "by DFT": 2}, "in_ωB97X-D3(BJ)": {"parts": [{"part": "Fe", "count": 1, "Hirshfeld_charge_e": -0.15, "Hirshfeld_spin": 0.82}, {"part": "CO", "count": 2, "distances_Å": {"Fe–C": 1.786}, "Hirshfeld_charge_e": -0.2, "Hirshfeld_spin": 0.06}, {"part": "CO", "count": 1, "distances_Å": {"Fe–C": 1.77}, "Hirshfeld_charge_e": -0.21, "Hirshfeld_spin": 0.06}, {"part": "CO", "count": 1, "distances_Å": {"Fe–C": 1.759}, "Hirshfeld_charge_e": -0.18, "Hirshfeld_spin": -0.01}, {"part": "OH2", "count": 1, "distances_Å": {"Fe–O": 4.423}, "Hirshfeld_charge_e": -0.06, "Hirshfeld_spin": 0.0}], "angles_degrees": {"C–Fe–C": [96, 99, 118], "C–Fe–O": [47, 49, 115, 121]}, "zero_point_energy_eV": 1.551, "atoms_Å": "Fe 0.000 0.000 0.000; C 1.334 0.574 -1.039; O 2.234 0.902 -1.688; C -1.384 -0.808 -0.789; O -2.261 -1.384 -1.276; C -0.280 0.840 1.533; O -0.408 1.304 2.592; C 0.790 -1.409 0.694; O 1.312 -2.319 1.192; O 1.175 -1.038 4.135; H 0.695 -0.261 3.825; H 1.314 -1.558 3.335"}}], "notes_on_the_results": {"doubts": ["ωB97M-V lies 0.55 eV outside the other functionals' range for e⁻ + Fe(CO)4(OH2) → Fe(CO)3(OH2)⁺ + CO + 2 e⁻, so the main value is unsure. In smaller compounds of transition metals where it did so, CCSD(T) usually lay towards the others.", "The double hybrid lies 2.92 eV outside the other functionals' range for e⁻ + Fe(CO)4(OH2) → Fe(CO)3(OH2)⁻ (as loosely held pieces) + CO (and over 0.6 eV for the adiabatic ionisation energy, the vertical ionisation energy, the adiabatic electron affinity, the vertical electron affinity and 9 more thresholds). Either side may be wrong, as where one determinant describes a species badly.", "In the reference determinant of B2GP-PLYP-D3(BJ), Fe(CO)4(OH2)⁻ is a mixture of spins (⟨S²⟩ is 1.75, against 0.75 for a pure doublet), which makes B2GP-PLYP-D3(BJ) less sure.", "In the reference determinant of B2GP-PLYP-D3(BJ), Fe(CO)3(OH2) is a mixture of spins (⟨S²⟩ is 2.84, against 2.00 for a pure triplet), which makes B2GP-PLYP-D3(BJ) less sure.", "The methods disagree on the spin of Fe(CO)3(OH2)⁺: the doublet is lower in r²SCAN-D4, by up to 0.18 eV. The relaxed Fe(CO)3(OH2)⁺ is taken as the quartet in every method.", "The methods disagree on the spin of Fe(CO)3(OH2)⁻: the quartet is lower in B2GP-PLYP-D3(BJ), by up to 0.68 eV. The relaxed Fe(CO)3(OH2)⁻ is taken as the doublet in every method.", "In the reference determinant of B2GP-PLYP-D3(BJ), Fe(CO)3(OH2)⁻ is a mixture of spins (⟨S²⟩ is 2.39, against 0.75 for a pure doublet), which makes B2GP-PLYP-D3(BJ) less sure.", "In B2GP-PLYP-D3(BJ), Fe(CO)3(OH2)⁻ slid away from the electronic state that it started in.", "The methods disagree on the spin of Fe(CO)4: the singlet is lower in B2GP-PLYP-D3(BJ), by up to 1.11 eV. The relaxed Fe(CO)4 is taken as the triplet in every method.", "In the reference determinant of B2GP-PLYP-D3(BJ), Fe(CO)4 is a mixture of spins (⟨S²⟩ is 2.44, against 2.00 for a pure triplet), which makes B2GP-PLYP-D3(BJ) less sure.", "The methods disagree on the spin of Fe(CO)4⁺: the quartet is lower in ωB97M-V, by up to 0.05 eV. The relaxed Fe(CO)4⁺ is taken as the doublet in every method.", "In the reference determinant of B2GP-PLYP-D3(BJ), Fe(CO)4⁻ is a mixture of spins (⟨S²⟩ is 1.73, against 0.75 for a pure doublet), which makes B2GP-PLYP-D3(BJ) less sure.", "In the reference determinant of B2GP-PLYP-D3(BJ), Fe(CO)4(OH2)⁻ at the neutral's structure is a mixture of spins (⟨S²⟩ is 2.13, against 0.75 for a pure doublet), which makes B2GP-PLYP-D3(BJ) less sure.", "In the reference determinant of B2GP-PLYP-D3(BJ), Fe(CO)4(OH2) at the anion's structure is a mixture of spins (⟨S²⟩ is 2.31, against 2.00 for a pure triplet), which makes B2GP-PLYP-D3(BJ) less sure."]}, "run_times": ["ωB97X-D3(BJ) relaxations of a neutral species, with its vibrations, and its single points in four functionals and with spin–orbit coupling, and its ions at that structure, its Hartree–Fock orbitals and its dipole in small fields, in PySCF, 3 runs (9 to 12 atoms): 1,979 to 2,105 s each on 8 vCPUs (AMD EPYC, Intel Xeon).", "search over the ions' shapes, conformers and spins, with the learned potential OrbMol-v2, 4 runs (3 to 12 atoms): 15 to 82 s each on 4 vCPUs (AMD EPYC).", "ωB97X-D3(BJ) relaxations of a cation, with its vibrations, and its single points in four functionals and with spin–orbit coupling, in PySCF, 3 runs (9 to 12 atoms): 1,114 to 3,191 s each on 8 vCPUs (AMD EPYC).", "ωB97X-D3(BJ) relaxations of an anion, with its vibrations, and its single points in four functionals and with spin–orbit coupling, in PySCF, 3 runs (9 to 12 atoms): 2,452 to 4,263 s each on 8 vCPUs (AMD EPYC).", "ωB97X-D3(BJ) relaxations of a neutral species, with its vibrations, and its single points in four functionals and with spin–orbit coupling, and its ions at that structure, its Hartree–Fock orbitals and its dipole in small fields, in PySCF, 2 runs (2 to 3 atoms): 21 to 22 s each on 4 vCPUs (AMD EPYC).", "ωB97X-D3(BJ) relaxations of a cation, with its vibrations, and its single points in four functionals and with spin–orbit coupling, in PySCF, 2 runs (2 to 3 atoms): 21 to 26 s each on 4 vCPUs (AMD EPYC).", "ωB97X-D3(BJ) relaxations of an anion, in PySCF, 2 runs (2 to 3 atoms): 13 to 14 s each on 4 vCPUs (AMD EPYC)."]}